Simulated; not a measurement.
{"formula": "Pb2CuCl6", "space_group": "P2_1/c", "property": "effective masses", "method": {"name": "r²SCAN+rVV10 without spin–orbit coupling or phonons, as the bare bands' conductivity masses, averaged over each edge's carriers at 300 K", "program": "The DFT code and BoltzTraP2 26.3.1"}, "notes": ["A carrier's mass is the harmonic mean over directions.", "The distance to the next band is the least at one k-point, among the states within 0.1 eV of the edge.", "A density-of-states mass is that of one band with both spins which would hold as many carriers.", "The moments are held in their order, which a real crystal may have lost at 300 K. Another order, even of nearly the same energy, can halve or double a heavy mass.", "Coordinates of k are in the reciprocal axes of the conventional cell.", "The remaining notes are on the crystal's structure and ground state.", "r²SCAN binds monovalent Cu in halides too weakly against divalent Cu and the metal, by 0.3 to 0.5 eV for each Cu atom in our tests against measurement. So it makes the real CuCl, CuBr and CuI unstable, and halides with less Cu too stable.", "Without a U, the gap in r²SCAN+rVV10 of a compound with moments on an open d shell can be several times too narrow.", "r²SCAN+rVV10 can choose the wrong magnetic order, or give one to a crystal that really has none."], "caution": "Some of these results are doubtful; see the notes after them.", "structure": {"cell": {"a": 6.25, "b": 7.783, "c": 10.886, "beta": 123.57}, "sites": [["Pb", "4e", 0.2705, 0.1075, 0.7305], ["Cu", "2a", 0, 0, 0], ["Cl", "4e", 0.1372, 0.0234, 0.242], ["Cl", "4e", 0.2215, 0.677, 0.052], ["Cl", "4e", 0.3605, 0.1519, 0.0483]], "relaxed_in": "r²SCAN+rVV10", "starting_structure": "a calculated one from the Alexandria database"}, "values": {"electron_mass_mₑ": 16, "electron_masses_by_direction_mₑ": {"along c": 9.9, "normal to the bc plane": 19, "along b": 34}, "electron_density_of_states_mass_mₑ": 7.9, "effective_density_of_conduction_states_at_300_K_per_cm3": 5.6e+20, "conduction_bottom_at": "zone-boundary point k = (0.5, 0, 0)", "distance_to_the_next_conduction_band_of_its_spin_eV": 0.0, "distance_to_the_conduction_bottom_of_the_other_spin_eV": 2.74, "hole_mass_mₑ": 7.7, "hole_masses_by_direction_mₑ": {"at 16° from [10−1]": 5.3, "along b": 7.3, "at 19° from [101]": 16}, "hole_density_of_states_mass_mₑ": 6.5, "effective_density_of_valence_states_at_300_K_per_cm3": 4.2e+20, "valence_top_at": "near k = (0, 0.27, 0)", "distance_to_the_next_valence_band_of_its_spin_eV": 0.0, "distance_to_the_valence_top_of_the_other_spin_eV": 0.15}, "ground_state": {"method": "r²SCAN+rVV10", "program": "dft", "energy_above_hull_meV_per_atom": 13, "magnetic_order": "ferromagnetic", "kind_of_order_is_decided_in_this_method": false}, "notes_on_the_results": {"notes": ["The gap of these bands, 1.08 eV, is well under HSE06's, 2.66, but HSE06 can overstate the gaps of such compounds, so either may be the nearer.", "The remaining notes are on the crystal's structure and ground state.", "The magnetic order is undecided, since the lowest states are too close to rank with confidence.", "The gap depends on the order: in r²SCAN+rVV10 and on the same k-points, another state, with opposed spins and no net moment, has a gap that is 0.06 eV wider."], "on_the_method": {"known_error": "We have no test on magnets or on bands as narrow as its electrons' and holes', whose masses depend strongly on the functional, and whose real carriers often hop as small polarons."}}, "run_times": {"this_property": ["r²SCAN+rVV10 single point with band energies, 6 runs (18 atoms, 96 k-points, spin-polarised): from 39 s (bands at 1 k-point) to 2.1 min (bands at 320 k-points) on 16 vCPUs (Intel Xeon), summing to 7.8 min.", "BoltzTraP2, band interpolation and Boltzmann transport (18 atoms, 10 bands, 410 irreducible k-points): 5 s on 4 vCPUs (Intel Xeon).", "Together these used 2.1 vCPU-hours."]}}